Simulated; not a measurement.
{"formula": "Ca3TaO6", "space_group": "R-3", "property": "surface energy and work function", "of": {"face": "(2 1 -3 1)", "terminations": ["half a plane of O, with Ta at 0.37 Å, 2 O at 0.76 Å and O at 0.88 Å beneath it as cut", "half a plane of O, with O at 0.10 Å, O at 0.48 Å, CaO2 at 0.68 Å, 2 Ca at 0.91 Å, Ta at 1.08 Å, 2 Ca at 1.25 Å, CaO2 at 1.47 Å, O at 1.67 Å, O at 2.06 Å, 2 O at 2.18 Å and Ta at 2.57 Å beneath it as cut"]}, "method": {"name": "r²SCAN on a slab", "program": "dft", "known_error": "In our r²SCAN tests on four faces of Fe and Ni, work functions were 0.25 to 1.0 eV too low, and Fe's mean surface energy matched measurement; other magnets' are untested."}, "notes": ["Those differ slightly, which adds to the error of any difference between the runs, and can by itself fail a check.", "The slab was started in the crystal's magnetic order, and no other was tried at the face.", "The surface stress is rough: in our test on one face of a metal, it went from 0.8 to 1.9 N/m with the mesh and the thickness.", "The cut leaves half of one plane on each side, and a face that ends in a whole plane can have very different values.", "The cut breaks 11.5 Ca–O (2.30 to 2.45 Å) and 4.2 Ta–O (1.99 Å) bonds per nm², for the two new faces together.", "The slab's two sides differ, so its energy and stress are their means, and any pair of numbers is in the order of the terminations.", "The slab is bare and stoichiometric. A learned potential (PET-OMat) chose its cut and starting positions, from which r²SCAN relaxed it, with its middle held. A reconstruction may have been missed, and no other thickness was tried.", "The values leave out spin–orbit coupling.", "The remaining notes are on the crystal's structure and ground state.", "r²SCAN can give a metal moments that are too large, or that the real one lacks, and can choose the wrong order."], "caution": "Some of these results are doubtful; see the notes after them.", "structure": {"cell": {"a": 9.479, "c": 11.057}, "sites": [["Ca", "18f", 0.0396, 0.2688, 0.206], ["Ta", "3a", 0, 0, 0], ["Ta", "3b", 0, 0, 0.5], ["O", "18f", 0.0259, 0.179, 0.892], ["O", "18f", 0.0284, 0.1905, 0.4038]], "relaxed_in": "r²SCAN", "starting_structure": "a calculated one from the Alexandria database", "slab": {"atoms": 80, "thickness_A": 11.9, "surface_cell": {"a": 6.6, "b": 14.56, "gamma": 92.5}}}, "values": {"mean_surface_energy_J_per_m2": 0.69, "work_function_eV": [6.25, 4.76], "mean_tensile_surface_stress_averaged_over_directions_N_per_m": 0.7, "outer_atoms_move_out_from_slab_middle_A": [{"O": 0.11}, {"O": -0.2}]}, "ground_state": {"method": "r²SCAN", "program": "dft", "energy_above_hull_meV_per_atom": 93, "magnetic_order": "ferromagnetic", "kind_of_order_is_decided_in_this_method": false}, "notes_on_the_results": {"notes": ["Relaxing forms new O–O bonds of 1.34 Å.", "It moves O atoms by up to 1.5 Å, so the values are of a face that has rearranged, and may no longer end as it was cut.", "Another cut of this face gives 0.67 J/m², as the mean of its two sides.", "The remaining notes are on the crystal's structure and ground state.", "The magnetic order is undecided, since the lowest states are too close to rank with confidence.", "The crystal's carriers and moments are those of holes in its anions' p bands. A functional without exact exchange spreads such holes too far, and so can a hybrid on the same symmetric structure. A real crystal would probably trap them, on single anions or in bonds between two, and not be a magnetic metal."]}, "run_times": {"this_property": ["The learned potential PET-OMat, first guess at the structure, which DFT may not use (20 atoms): 17 s on 4 vCPUs (AMD EPYC).", "The learned potential PET-OMat, screening and relaxations of candidate slabs, 4 runs: from 76 s (at most 96 atoms, 1 face) to 5.7 min (at most 96 atoms, 12 faces) on 16 vCPUs, summing to 13 min.", "r²SCAN relaxation in a fixed cell (80 atoms, 18 k-points, spin-polarised, cell with vacuum, 9 steps): 21 s on one H100 GPU.", "r²SCAN single point, 3 runs (spin-polarised): from 1.9 min (20 atoms, 792 k-points) to 12 min (80 atoms, 36 k-points, cell with vacuum) on 16 vCPUs (AMD EPYC), summing to 24 min.", "r²SCAN relaxation in a fixed cell (80 atoms, 18 k-points, spin-polarised, cell with vacuum, 18 steps): 2.5 h on 16 vCPUs (AMD EPYC).", "r²SCAN relaxation in a fixed cell, 3 runs (spin-polarised, cell with vacuum): from 5.0 min (40 atoms, 36 k-points, 10 steps) to 8.1 min (40 atoms, 36 k-points, 15 steps) on 16 vCPUs (AMD EPYC), summing to 21 min.", "r²SCAN single point, 5 runs (spin-polarised): from 1.7 min (20 atoms, 756 k-points) to 6.2 min (40 atoms, 81 k-points, cell with vacuum) on 16 vCPUs (AMD EPYC), summing to 20 min.", "Together these used 62 vCPU-hours and 21 s of an H100.", "These runs were for 5 cuts of its faces together."]}}